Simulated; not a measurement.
{"material": "amorphous SiO₂/largely crystalline HfO₂ with an oxide layer of 75% Po and 25% Ta", "family": "dipole layers between amorphous silica and largely crystalline hafnia", "design": {"dopant": "Po", "codopant": "Ta", "share": 25}, "added_cations_1e14_per_cm2": {"Po": 5.44, "Ta": 1.81}, "method": "Learned potentials made this structure. NEP89 quenched the two films, and PET-MAD relaxed them, and then, with every mass set to 25 u, melted the middle of the stack at 5000 K, held it at 3200 K for 4.5 ps, cooled it to 1400 K in 9 ps and then to 100 K, and relaxed it. r²SCAN at 500 eV (PAW, Γ point, dipole correction) then relaxed it for up to 12 steps, towards 0.12 eV/Å. Atoms tagged 0 stayed where the potentials put them, and those tagged 2 moved as one body. The undoped stacks' and crystalline oxides' values were calculated beforehand in the DFT code, with the same PAW files. A threshold shift is the vacuum step of a blank, which is the same stack with a layer of HfO₂, less this stack's.", "check_against_measurements": "This method missed its check: for six elements, differences between mean shifts were 0.32 V off, where 0.25 was allowed and predicting no change gives 0.44. That supports a large change's direction, and not its size. The other quantities are unchecked. No measured shift was compared for Po.", "limits": "There is no silicon channel, gate metal or fixed charge, and the layer was put at the interface by hand. The potentials have no explicit long-range electrostatics. PET-MAD's energies favour large dipoles more than r²SCAN's do, so it probably exaggerates differences between layers. The slab's free faces can set its gap. The melt's height is fixed by an assumed volume for each oxide, which the added thickness mostly repeats.", "note": "This is one small glass. Its step scatters from glass to glass by 0.6 to 1.2 V, depending on the layer, so only the mean of many is a prediction. A state's shares are as the DFT code divides it among the atoms, and another division would give other shares.", "zero_of_the_shifts": "The blank only adds HfO₂ to HfO₂, which should shift nothing, yet its vacuum step lies 0.26 ± 0.05 V from that of the stack with no layer, for an unknown cause. So the zero of these shifts is unsure by about that much, and those from the blank were mostly more negative than the measured ones.", "threshold_shift_of_all_cells_V": {"mean": -0.857, "standard_error": 0.063, "cells": 126, "mean_from_the_stack_with_no_layer": -0.587}, "r2SCAN": {"vacuum_step_hafnia_less_silica_eV": 0.505, "slab_gap_eV": 2.908, "highest_filled_state_shares": {"O": 0.95, "Si": 0.0, "Hf": 0.05, "Po": 0.0, "Ta": 0.0}, "lowest_empty_state_shares": {"O": 0.46, "Si": 0.02, "Hf": 0.01, "Po": 0.46, "Ta": 0.05}, "threshold_shift_V": -1.676, "largest_force_left_eV_per_angstrom": 0.117, "dopants": {"Po": {"effective_coordination_number": 3.57, "oxygen_bond_angstrom": 2.056, "share_of_its_oxygens_on_Si": 0.25, "share_of_its_oxygens_on_Hf": 0.6}, "Ta": {"effective_coordination_number": 4.65, "oxygen_bond_angstrom": 1.933, "share_of_its_oxygens_on_Si": 0.1, "share_of_its_oxygens_on_Hf": 0.6}}, "Si_O_Si_bridges": 45, "oxygens_on_one_Si": 6, "O_O_bonds": 0}, "structure_from_the_learned_potentials": {"cell_angstrom": [10.5, 10.5, 30.0], "elements": "O O O O O Si Si O O O O O O O Si O O Si O O O Si Si Si Si O O Si O O O Si O Si O O O O O O O Si O O O Si O Si O O Si Si O O Si O Si O O Si Si O O O Si O Si O O Si O Si Hf Hf Hf Hf Hf O O O O Hf O O Hf O Hf Hf Hf O O O O Hf O Hf O O O O O O O O O O O O O O O Hf Hf O Hf O Hf O O O Hf O Hf O O O O Hf O Hf O Hf Hf Hf O O O O O O O O O Hf Po O O O O O O Po O O O Po Po O Po O O O O O O O Ta Po Ta", "tags": "1110111100111110000111101000101100000110110110000100000100101100011000012121212121222121221112221112222122112112122122121111221111112122122122111111111111111111111111111", "positions_angstrom": [[0.572, 10.032, 12.623], [2.57, 7.431, 10.529], [2.082, 4.585, 10.291], [6.349, 4.383, 5.97], [6.868, 9.127, 9.275], [3.315, 7.255, 11.966], [2.15, 4.518, 11.92], [4.919, 7.069, 11.846], [3.03, 7.819, 6.323], [0.044, 4.913, 8.701], [0.158, 0.318, 10.124], [0.09, 2.419, 14.478], [7.851, 0.49, 10.89], [7.083, 5.556, 12.155], [1.259, 0.231, 11.321], [4.617, 9.996, 6.491], [5.6, 1.878, 5.977], [1.66, 4.864, 8.757], [2.139, 3.711, 7.725], [2.634, 5.919, 12.57], [1.436, 8.841, 15.333], [7.471, 4.194, 13.046], [2.477, 8.759, 9.607], [7.954, 4.515, 6.235], [6.457, 6.842, 11.368], [3.749, 8.804, 8.672], [10.024, 2.492, 7.656], [2.183, 3.877, 6.104], [6.532, 2.742, 10.079], [4.959, 3.397, 8.05], [1.975, 1.59, 11.805], [10.423, 3.96, 14.027], [3.728, 3.622, 5.674], [8.817, 10.15, 6.371], [9.662, 0.844, 5.639], [1.021, 2.878, 5.509], [1.15, 9.013, 8.67], [6.25, 3.765, 14.014], [6.531, 6.621, 9.747], [2.187, 6.271, 8.162], [0.737, 4.185, 12.606], [3.544, 2.045, 11.765], [5.723, 0.973, 8.449], [9.256, 8.729, 10.2], [2.531, 9.946, 10.684], [6.803, 7.678, 8.522], [1.872, 5.429, 5.696], [10.202, 9.527, 9.153], [5.679, 7.827, 7.353], [8.892, 4.496, 13.744], [5.149, 3.364, 6.422], [10.038, 2.383, 6.029], [9.385, 9.998, 7.872], [8.171, 4.303, 7.85], [5.798, 0.552, 6.867], [4.035, 2.046, 10.216], [9.48, 3.697, 8.598], [8.848, 3.365, 5.489], [7.816, 2.78, 12.236], [4.233, 8.568, 7.158], [7.786, 9.371, 10.584], [9.097, 2.916, 9.98], [7.244, 10.468, 6.488], [8.555, 5.945, 5.718], [9.135, 7.288, 6.438], [3.402, 3.561, 12.307], [5.261, 2.309, 9.207], [8.223, 7.359, 7.796], [0.26, 7.228, 6.615], [1.817, 6.752, 6.651], [8.934, 8.699, 5.636], [7.875, 2.16, 10.746], [0.948, 1.407, 24.075], [7.41, 6.751, 18.163], [3.543, 3.157, 22.99], [10.344, 8.415, 20.314], [8.791, 6.657, 22.967], [3.748, 3.1, 20.877], [2.426, 4.906, 22.695], [6.225, 3.167, 20.462], [7.672, 4.908, 22.682], [4.864, 4.828, 20.354], [4.914, 3.161, 24.464], [7.356, 10.151, 24.5], [6.208, 1.406, 24.086], [8.974, 10.036, 20.81], [3.544, 6.659, 22.988], [2.287, 3.059, 18.921], [8.789, 10.157, 22.966], [2.1, 3.155, 24.511], [1.094, 6.65, 20.182], [8.991, 5.535, 18.688], [6.277, 10.248, 20.742], [6.208, 4.907, 24.084], [10.158, 3.157, 24.442], [0.952, 4.904, 24.077], [3.74, 10.178, 20.793], [8.859, 6.813, 16.469], [4.228, 6.676, 20.926], [4.953, 1.413, 22.505], [4.954, 8.407, 22.503], [7.357, 6.657, 24.498], [2.099, 6.657, 24.504], [6.5, 1.366, 18.709], [7.672, 8.406, 22.679], [10.2, 1.41, 22.485], [4.953, 1.244, 15.74], [8.972, 3.274, 20.704], [10.201, 8.411, 22.487], [9.087, 8.606, 18.595], [4.544, 8.201, 15.691], [6.21, 8.404, 24.082], [2.526, 10.203, 19.082], [7.356, 3.158, 24.5], [0.952, 8.408, 24.075], [0.807, 4.652, 18.37], [3.541, 10.16, 22.987], [4.912, 10.16, 24.459], [1.046, 10.082, 20.671], [2.098, 10.158, 24.508], [5.086, 1.43, 20.341], [9.162, 6.712, 20.927], [7.548, 10.045, 19.222], [9.023, 3.684, 16.762], [10.159, 6.658, 24.441], [4.912, 6.659, 24.463], [8.921, 1.264, 18.996], [4.984, 8.506, 20.35], [3.488, 8.193, 18.981], [10.383, 8.654, 16.906], [0.058, 0.202, 16.656], [10.284, 5.048, 20.303], [8.79, 3.158, 22.967], [10.435, 1.332, 20.374], [2.425, 1.409, 22.692], [10.201, 4.905, 22.489], [1.214, 1.254, 18.849], [2.428, 8.411, 22.694], [4.951, 4.912, 22.504], [1.987, 2.762, 16.853], [10.156, 10.163, 24.441], [7.672, 1.406, 22.689], [6.773, 8.003, 19.585], [2.266, 6.657, 18.488], [7.725, 3.038, 18.951], [7.067, 8.703, 16.906], [3.686, 1.521, 18.909], [2.875, 8.39, 13.016], [6.232, 5.374, 18.993], [5.377, 9.773, 18.339], [3.143, 10.22, 16.961], [1.456, 1.244, 15.671], [4.539, 1.201, 12.74], [0.96, 3.196, 20.471], [6.327, 6.167, 16.368], [4.562, 6.175, 15.411], [0.812, 8.238, 13.608], [1.109, 8.774, 18.547], [7.545, 8.026, 15.065], [0.438, 4.997, 15.16], [7.232, 8.291, 11.717], [6.385, 9.915, 14.798], [9.4, 8.851, 14.874], [3.287, 5.897, 16.807], [0.815, 6.854, 17.081], [3.28, 4.897, 19.103], [10.07, 5.144, 16.925], [6.099, 1.442, 14.103], [4.93, 9.865, 16.542]]}, "structure_after_r2SCAN": {"cell_angstrom": [10.5, 10.5, 30.0], "elements": "O O O O O Si Si O O O O O O O Si O O Si O O O Si Si Si Si O O Si O O O Si O Si O O O O O O O Si O O O Si O Si O O Si Si O O Si O Si O O Si Si O O O Si O Si O O Si O Si Hf Hf Hf Hf Hf O O O O Hf O O Hf O Hf Hf Hf O O O O Hf O Hf O O O O O O O O O O O O O O O Hf Hf O Hf O Hf O O O Hf O Hf O O O O Hf O Hf O Hf Hf Hf O O O O O O O O O Hf Po O O O O O O Po O O O Po Po O Po O O O O O O O Ta Po Ta", "tags": "1110111100111110000111101000101100000110110110000100000100101100011000012121212121222121221112221112222122112112122122121111221111112122122122111111111111111111111111111", "positions_angstrom": [[0.523, 10.054, 12.498], [2.506, 7.537, 10.58], [2.112, 4.65, 10.281], [6.349, 4.383, 5.97], [6.897, 9.149, 9.245], [3.292, 7.383, 12.001], [2.159, 4.64, 11.916], [4.895, 7.271, 11.812], [3.03, 7.819, 6.323], [0.044, 4.913, 8.701], [0.136, 0.37, 10.039], [0.09, 2.86, 14.533], [7.845, 0.55, 10.91], [7.005, 5.669, 12.11], [1.216, 0.303, 11.251], [4.617, 9.996, 6.491], [5.6, 1.878, 5.977], [1.66, 4.864, 8.757], [2.139, 3.711, 7.725], [2.736, 5.991, 12.577], [1.458, 9.404, 15.296], [7.474, 4.364, 13.016], [2.476, 8.825, 9.612], [7.954, 4.515, 6.235], [6.411, 6.961, 11.355], [3.749, 8.804, 8.672], [10.024, 2.492, 7.656], [2.183, 3.877, 6.104], [6.491, 2.738, 10.12], [4.959, 3.397, 8.05], [1.865, 1.697, 11.722], [10.41, 4.365, 14.012], [3.728, 3.622, 5.674], [8.817, 10.15, 6.371], [9.662, 0.844, 5.639], [1.021, 2.878, 5.509], [1.15, 9.013, 8.67], [6.286, 3.928, 14.004], [6.486, 6.663, 9.746], [2.187, 6.271, 8.162], [0.707, 4.446, 12.558], [3.444, 2.107, 11.712], [5.723, 0.973, 8.449], [9.252, 8.76, 10.207], [2.533, 10.067, 10.624], [6.803, 7.678, 8.522], [1.872, 5.429, 5.696], [10.202, 9.527, 9.153], [5.679, 7.827, 7.353], [8.873, 4.806, 13.653], [5.149, 3.364, 6.422], [10.038, 2.383, 6.029], [9.385, 9.998, 7.872], [8.171, 4.303, 7.85], [5.798, 0.552, 6.867], [3.969, 2.109, 10.169], [9.48, 3.697, 8.598], [8.848, 3.365, 5.489], [7.848, 2.938, 12.222], [4.233, 8.568, 7.158], [7.788, 9.433, 10.57], [9.082, 2.933, 9.968], [7.244, 10.468, 6.488], [8.555, 5.945, 5.718], [9.135, 7.288, 6.438], [3.344, 3.604, 12.305], [5.242, 2.309, 9.212], [8.223, 7.359, 7.796], [0.26, 7.228, 6.615], [1.817, 6.752, 6.651], [8.934, 8.699, 5.636], [7.867, 2.223, 10.773], [0.968, 2.014, 24.016], [7.481, 7.351, 18.185], [3.562, 3.765, 22.932], [10.358, 8.992, 20.282], [8.811, 7.265, 22.908], [3.766, 3.696, 20.798], [2.446, 5.513, 22.636], [6.256, 3.772, 20.391], [7.691, 5.516, 22.624], [4.888, 5.434, 20.319], [4.933, 3.769, 24.405], [7.375, 10.759, 24.442], [6.227, 2.013, 24.028], [8.999, 10.635, 20.74], [3.563, 7.266, 22.929], [2.322, 3.646, 18.89], [8.809, 10.764, 22.907], [2.12, 3.762, 24.453], [1.11, 7.238, 20.117], [9.035, 6.059, 18.634], [6.289, 10.857, 20.685], [6.228, 5.514, 24.025], [10.178, 3.764, 24.383], [0.972, 5.512, 24.018], [3.766, 10.769, 20.731], [8.875, 7.292, 16.426], [4.232, 7.281, 20.862], [4.972, 2.021, 22.446], [4.973, 9.015, 22.445], [7.376, 7.265, 24.439], [2.118, 7.265, 24.445], [6.515, 1.958, 18.657], [7.692, 9.014, 22.621], [10.22, 2.018, 22.427], [4.959, 1.695, 15.62], [8.984, 3.88, 20.627], [10.22, 9.018, 22.428], [9.089, 9.126, 18.56], [4.466, 8.67, 15.713], [6.229, 9.012, 24.023], [2.508, 10.79, 19.073], [7.376, 3.766, 24.441], [0.972, 9.016, 24.016], [0.86, 5.236, 18.319], [3.561, 10.768, 22.928], [4.932, 10.768, 24.4], [1.067, 10.679, 20.622], [2.117, 10.765, 24.449], [5.102, 2.042, 20.284], [9.166, 7.308, 20.843], [7.566, 10.667, 19.2], [9.104, 4.208, 16.711], [10.179, 7.266, 24.383], [4.932, 7.266, 24.405], [8.932, 1.874, 18.944], [4.992, 9.096, 20.311], [3.502, 8.784, 18.909], [10.374, 9.213, 16.89], [0.028, 0.735, 16.619], [10.311, 5.63, 20.267], [8.809, 3.765, 22.908], [10.44, 1.937, 20.32], [2.444, 2.017, 22.633], [10.22, 5.513, 22.43], [1.216, 1.853, 18.791], [2.447, 9.018, 22.635], [4.97, 5.519, 22.446], [1.987, 3.324, 16.797], [10.176, 10.77, 24.382], [7.691, 2.014, 22.63], [6.78, 8.64, 19.535], [2.289, 7.236, 18.441], [7.738, 3.636, 18.896], [7.145, 9.205, 16.846], [3.698, 2.084, 18.849], [2.87, 8.474, 13.094], [6.276, 6.005, 18.99], [5.393, 10.349, 18.243], [3.098, 10.79, 16.917], [1.471, 1.766, 15.702], [4.419, 1.256, 12.682], [0.983, 3.791, 20.42], [6.338, 6.698, 16.36], [4.572, 6.688, 15.427], [0.825, 8.47, 13.754], [1.106, 9.345, 18.498], [7.551, 8.436, 15.062], [0.395, 5.54, 15.025], [7.22, 8.38, 11.702], [6.321, 10.239, 14.692], [9.401, 9.258, 14.793], [3.263, 6.338, 16.752], [0.84, 7.422, 16.99], [3.311, 5.498, 19.068], [10.111, 5.683, 16.88], [6.025, 1.681, 13.952], [4.862, 10.366, 16.505]]}, "run_times": ["melt and quench of 2 cells with the learned potential PET-MAD, 64 runs (169 atoms): 2,143 to 4,948 s each on 4 vCPUs (AMD EPYC, Intel Xeon).", "r²SCAN relaxation, 128 runs (169 atoms): 543 to 2,041 s each on 16 vCPUs (AMD EPYC, Intel Xeon).", "HSE06 single point, 4 runs (169 atoms): 779 to 1,603 s each on 16 vCPUs (AMD EPYC)."]}